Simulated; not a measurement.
{"formula": "BaAcPuO6", "space_group": "P-31c", "property": "relaxed structure and formation energy", "method": {"name": "r²SCAN", "program": "dft", "known_error": "On compounds of Pa to Cm in our tests, with or without rVV10, it missed over 50 measured formation enthalpies by 0.07 to 0.08 eV per atom and 147 volumes by 2.2% on average."}, "notes": ["A learned potential took the relaxation's first steps, and DFT finished it. No distortion of lower symmetry was looked for, except any that an order of spins or orbitals brings, so the crystal may be unstable against one.", "The values with spin–orbit coupling rest on a further run, with no atom moved and the spins started along c. All the others leave it out. With Pa to Cm we haven't tested the coupling's effect on the formation energy against measurement, and it can differ much between functionals and between programs.", "The hull is built from a list of measured and predicted phases of these elements, in the same method. Most of those were relaxed by a learned potential and then loosely by DFT, which in a few left the potential's cell as it was.", "In our tests the cohesive energies of Th to Cm missed by up to 1 eV per atom.", "The density takes Pu's mass number as 244.", "The formation energy is relative to bcc Ba, fcc Ac, distorted δ-Pu (not its usual form, antiferromagnetic in r²SCAN, unlike the real metal) and O₂ molecules.", "Our list of phases has no other structure of this formula, so none was compared.", "A partly filled 5f shell has several states in r²SCAN, and a calculation can end in one that is up to 0.1 eV per atom above the lowest, with another gap and another ranking of the magnetic orders.", "The moments on plutonium are the spins alone, without the orbital moment, which opposes the spin and is usually as large or larger. The real moments on plutonium, and their order, may be quite different, or they may vanish.", "Actinium and plutonium have no stable isotopes, so this crystal is radioactive.", "With spin–orbit coupling a gap in r²SCAN is usually too narrow, so it needn't be nearer the real one than the gap without.", "r²SCAN can choose the wrong magnetic order, or give one to a crystal that really has none."], "caution": "Some of these results are doubtful; see the notes after them.", "structure": {"cell": {"a": 6.246, "c": 9.848}, "sites": [["Ba", "2b", 0, 0, 0], ["Ac", "2c", "1/3", "2/3", 0.25], ["Pu", "2d", "2/3", "1/3", 0.25], ["O", "12i", 0.058, 0.4008, 0.6407]], "relaxed_in": "r²SCAN", "before_relaxation": {"source": "a calculated one from the Alexandria database", "space_group": "P-31c", "cell": {"a": 6.249, "c": 10.286}, "sites": [["Ba", "2b", 0, 0, 0], ["Ac", "2c", "1/3", "2/3", 0.25], ["Pu", "2d", "2/3", "1/3", 0.25], ["O", "12i", 0.0555, 0.3994, 0.6439]]}}, "values": {"formation_energy_eV_per_atom": -2.961, "energy_above_hull_meV_per_atom": 84, "cohesive_energy_eV_per_atom": 5.83, "band_gap_eV": 2.06, "gap_is_direct": false, "least_direct_gap_eV": 2.09, "density_g_per_cm3": 7.03, "volume_Å3_per_atom": 18.49, "magnetic_order": "ferromagnetic", "kind_of_order_is_decided_in_this_method": false, "net_moment_μB_per_formula_unit": 1.0, "formation_energy_with_spin_orbit_eV_per_atom": -3.032, "band_gap_with_spin_orbit_eV": 1.56, "dimensions_of_bonding": 3, "is_polar": false, "nearest_neighbours_Å": {"Pu–O": 2.0, "Ac–O": 2.51, "Ba–O": 2.72}, "neighbours": {"Ba": "6 O at 2.72 Å [BaO₆ octahedron, angles 84 to 96°]", "Ac": "6 O at 2.51 Å", "Pu": "6 O at 2.00 Å [PuO₆ octahedron, angles 84 to 94°]", "O": "1 Pu at 2.00 Å, 1 Ac at 2.51 Å and 1 Ba at 2.72 Å"}, "shortest_distances_of_other_pairs_Å": {"Ac–Pu": 3.61}, "lowest_mixture_of_other_formulas": [{"formula": "BaPuO4", "space_group": "Pbcm", "share_of_atoms": 0.667, "formation_energy_eV_per_atom": -3.025, "structure_is_by_analogy": true}, {"formula": "Ac2O2(O2)", "space_group": "C2/m", "share_of_atoms": 0.333, "formation_energy_eV_per_atom": -3.087, "structure_is_by_analogy": true}], "energy_above_that_mixture_meV_per_atom": 84}, "notes_on_the_results": {"notes": ["The lowest orders that were compared lie within 1 meV per magnetic atom of each other, so in this method the crystal would order only below about 10 K, if at all, unless other pairs of spins couple more strongly.", "Through its 6 O, Ba shares corners with 6 Ac and 6 Pu. Through its 6 O, Ac shares edges with 3 Pu, and corners with 6 Ba. Through its 6 O, Pu shares edges with 3 Ac, and corners with 6 Ba.", "The magnetic order is undecided, since the lowest states are too close to rank with confidence.", "The band gap runs from the top of the valence bands at M in the minority spin to the bottom of the conduction bands at M in the other. The least direct gap within one spin lies at M. r²SCAN puts the filled 5f levels of plutonium too high and the empty ones too low, so the real gap may be much wider than r²SCAN's, as it was by 1.5 to 2 eV in our tests of three dioxides."]}, "run_times": {"relaxation_and_ground_state": ["The learned potential PET-OMat, first guess at the structure, which DFT may not use (18 atoms): 9 s on 4 vCPUs (Intel Xeon).", "r²SCAN single point, 4 runs (18 atoms): from 18 s (32 k-points, light settings) to 57 s (48 k-points, spin-polarised) on 4 vCPUs (Intel Xeon), summing to 2.8 min.", "r²SCAN single point, 12 runs (spin-polarised): from 17 s to 2.6 min (both of those: 36 atoms, 16 k-points, light settings) on 16 vCPUs (Intel Xeon), summing to 15 min.", "r²SCAN relaxation (18 atoms, 48 k-points, spin-polarised, 7 steps): 4.4 min on 16 vCPUs (Intel Xeon).", "r²SCAN single point with band energies, 3 runs (18 atoms, 144 k-points, spin-polarised): from 34 s (bands at 20 k-points) to 51 s (bands at 50 k-points) on 16 vCPUs (Intel Xeon), summing to 2.1 min.", "r²SCAN single point with band energies (18 atoms, 32 k-points, bands at 11 k-points, spin-polarised): 73 s on 4 vCPUs (Intel Xeon).", "r²SCAN+SOC single point with band energies, 2 runs (18 atoms, 32 k-points): 2.1 min (bands at 11 k-points) and 8.5 min (with a search for the band edges over many further k-points) on 16 vCPUs (Intel Xeon).", "Together these used 8.9 vCPU-hours."]}}